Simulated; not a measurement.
{"subject": "Segregation of Cl in place of Co to the coincidence interface of Si-terminated CoSi2(111) with N-terminated WC-type TaN(0001)", "series": ["Guests in place of Co at the coincidence interface of Si-terminated CoSi2(111) with N-terminated WC-type TaN(0001), in which the guest changes", "Cl in place of Co at the interfaces of CoSi2 (fluorite), in which the other material or the faces that meet changes"], "method": "Plane-wave PAW r²SCAN, at a cutoff of 510 eV, with no spin–orbit coupling, zero-point energy or entropy. The periodic cell has 189 sites and one guest for every 0.86 nm² of the interface, 9.9 Å from its images. Its size is fixed, and its second interface, whose atoms are held, is 15.2 Å away across the CoSi2. The learned potential PET-MAD proposed forms at the interface from 51 starts. r²SCAN relaxed 6 of those forms, mostly the likeliest to be lowest. The perfect crystal, in a cell of 96 sites, was searched likewise. Throughout, the perfect crystal included, the guest replaces one Co atom. It may prefer another sort of site, which isn't compared here. A guest beside a vacancy wasn't tried, and a large one may lie lower there. Nor was it tried on the sites of the TaN or inside that, where it may lie lower. Relaxations ran to 0.015 eV/Å, looser than the program's default, on 4 k-points with a Gaussian smearing of 0.25 eV. Each energy is a single point on 28 k-points, at a smearing of 0.15 eV, with a search for lower electronic states, extrapolated to no smearing. In those the program solves a few k-points and interpolates to the rest, which isn't its default, and the search's trials take a coarser mesh. The other cells' meshes are about as dense. The other methods are such single points on r²SCAN's lowest structures, scaled to their own volume of CoSi2: PBEsol (480 eV, lengths × 0.9993) and RPBE (480 eV, lengths × 1.0144). Neighbours are an element's atoms up to 1.25 times as far as its nearest. A segregation energy is a form's energy less that of the guest's lowest form in the perfect crystal, so a negative one means that the interface binds it. The perfect crystal's lowest form was also relaxed in r²SCAN in a cell of 324 sites. That changes its lowest energy by -0.15 eV in r²SCAN, and the segregation energies count from there. PBEsol and RPBE take r²SCAN's change. Whether the guest would dissolve or precipitate isn't tested.", "known_errors": "In our tests on 6 cases at interfaces, twice the area moved the lowest segregation energy by 0.04 eV on average (8% of the mean size, and at most 0.11 eV), and the change in the work of separation by 0.07 eV on average (8% of the mean size, and at most 0.18 eV). Harder searches on other potentials found a form over 0.05 eV lower, in the bulk or at the interface, in none of 20 random cases, and on the faces in 4 of 20. None of those tests had a compound wire or SiO2. ", "lab_check": "Too few measurements could be compared to pass or fail our segregation energies at interfaces. Against the only one, a loosely measured enthalpy at Al's interface with Al₂O₃, r²SCAN bound the guest too weakly, by 57% of the measured size.", "clean_interface": {"method": "r²SCAN", "surface_cells_of_wire_and_partner": [7, 12], "angle_between_their_shortest_lattice_vectors_deg": 10.9, "wire_strain_percent": 0, "partner_principal_strains_percent": [-2.2, -2.2], "wire_thickness_A": 15.2, "partner_thickness_A": 9.9, "wire_atoms_in_a_full_layer": 21, "wire_atoms_added_at_the_interface": 0, "wires_outer_layers": [{"atoms": 21, "spacing_from_the_partners_first_layer_A": 2.14}], "pairs_across_the_interface": {"Co-N": {"shortest_A": 2.03, "within_2.36_A": {"pairs_per_nm2": 7.0, "mean_A": 2.12}}, "Co-Ta": {"shortest_A": 3.08, "within_3.55_A": {"pairs_per_nm2": 3.5, "mean_A": 3.29}}, "Si-N": {"shortest_A": 1.7, "within_2.18_A": {"pairs_per_nm2": 14.0, "mean_A": 1.8}}, "Si-Ta": {"shortest_A": 2.53, "within_3.37_A": {"pairs_per_nm2": 12.8, "mean_A": 3.0}}}, "a_layer_of_the_wire": "It has 3 planes, over which its values are means. The outermost plane is 1.38 Å from the partner's first layer.", "work_of_parting_one_layer_within_the_wire_J_m2": 3.07, "found_by": "learned potentials' searches over translations and the number of the wire's formula units, with the lowest forms relaxed in r²SCAN. The orientation and termination were chosen, and the interface was kept sharp."}, "in_the_perfect_crystal": [{"form": "in place of Co", "r²SCAN": {"site_without_the_guest": {"neighbours": "8 Si at a mean 2.30 Å", "Voronoi_volume_A3": 10.6}, "guest_to_neighbours_A": {"Si": [2.61, 2.61, 2.61, 2.61, 2.61, 2.61, 2.61, 2.61]}, "guest_Voronoi_volume_A3": 15.4, "largest_move_of_the_host_A": 0.31, "guest_Bader_charge_e": -0.88}}], "at_the_interface": [{"form": "in place of Co, 1.6 Å from the plane", "such_places_per_nm2": 1.17, "r²SCAN": {"site_without_the_guest": {"neighbours": "2 N at a mean 2.17 Å and 6 Si at a mean 2.40 Å", "Voronoi_volume_A3": 10.7}, "guest_off_that_site_A": 0.63, "guest_to_neighbours_A": {"Si": [2.45, 2.49, 2.56, 2.6, 2.63, 2.74, 2.97], "N": [2.69, 2.87, 3.27]}, "guest_Voronoi_volume_A3": 15.2, "largest_move_of_the_host_A": 0.78, "guest_Bader_charge_e": -0.8, "segregation_energy_eV": -1.5}}, {"form": "in place of Co, 1.9 Å from the plane", "such_places_per_nm2": 1.17, "r²SCAN": {"site_without_the_guest": {"neighbours": "7 Si at a mean 2.28 Å and 4 Co at a mean 3.48 Å", "Voronoi_volume_A3": 11.5}, "guest_off_that_site_A": 0.48, "guest_to_neighbours_A": {"Si": [2.45, 2.49, 2.57, 2.61, 2.67, 2.7, 2.96], "N": [2.69, 2.88, 3.2]}, "guest_Voronoi_volume_A3": 15.3, "largest_move_of_the_host_A": 1.18, "guest_Bader_charge_e": -0.8, "segregation_energy_eV": -1.44}}, {"form": "in place of Co, 1.1 Å from the plane", "such_places_per_nm2": 1.17, "r²SCAN": {"site_without_the_guest": {"neighbours": "2 N at a mean 2.29 Å and 7 Si at a mean 2.40 Å", "Voronoi_volume_A3": 10.8}, "guest_off_that_site_A": 0.59, "guest_to_neighbours_A": {"Si": [2.34, 2.54, 2.57, 2.61, 2.64, 2.8, 2.84], "N": [2.7, 2.93, 3.01]}, "guest_Voronoi_volume_A3": 15.1, "largest_move_of_the_host_A": 0.5, "guest_Bader_charge_e": -0.83, "segregation_energy_eV": -1.29}}, {"form": "in place of Co, 1.6 Å from the plane (the roomiest site)", "such_places_per_nm2": 1.17, "r²SCAN": {"site_without_the_guest": {"neighbours": "7 Si at a mean 2.28 Å", "Voronoi_volume_A3": 11.6}, "guest_off_that_site_A": 0.77, "guest_to_neighbours_A": {"Si": [2.17, 2.53, 2.69, 2.69], "N": [2.77, 2.82, 3.33]}, "guest_Voronoi_volume_A3": 16.1, "largest_move_of_the_host_A": 1.15, "guest_Bader_charge_e": -0.82, "segregation_energy_eV": -1.21}}, {"form": "in place of Co, 1.5 Å from the plane", "such_places_per_nm2": 1.17, "r²SCAN": {"site_without_the_guest": {"neighbours": "1 N at a mean 2.19 Å and 7 Si at a mean 2.32 Å", "Voronoi_volume_A3": 10.8}, "guest_off_that_site_A": 0.59, "guest_to_neighbours_A": {"Si": [2.25, 2.46, 2.61, 2.67], "N": [2.7, 2.94, 3.04]}, "guest_Voronoi_volume_A3": 16.2, "largest_move_of_the_host_A": 1.16, "guest_Bader_charge_e": -0.82, "segregation_energy_eV": -1.06}}, {"form": "in place of Co, 1.6 Å from the plane (the tightest site)", "such_places_per_nm2": 1.17, "r²SCAN": {"site_without_the_guest": {"neighbours": "1 N at a mean 2.03 Å and 7 Si at a mean 2.30 Å", "Voronoi_volume_A3": 10.2}, "guest_off_that_site_A": 0.78, "guest_to_neighbours_A": {"Si": [2.23, 2.42, 2.66, 2.66], "N": [2.61, 2.99, 3.15]}, "guest_Voronoi_volume_A3": 15.9, "largest_move_of_the_host_A": 1.13, "guest_Bader_charge_e": -0.84, "segregation_energy_eV": -0.59}}], "lowest_form": {"segregation_energy_eV": {"r²SCAN": -1.5, "PBEsol": -1.43, "RPBE": -1.33}, "agreement": "The methods agree on the sign. In r²SCAN, PBEsol and RPBE the interface binds the guest. They span 0.17 eV, or 11% of the largest."}, "cohesion": {"method": "The cell is parted between its two materials by 13 Å of vacuum, with a dipole correction, and relaxed. The change in the work of separation is the guest's energy on the faces less that in its lowest form at the interface (Rice and Wang's measure), so a positive one strengthens it and a negative one embrittles it. This is ideal brittle parting, with no plasticity, and it matters only as far as the guest gathers there. r²SCAN relaxed 1 of the potential's forms on the faces. The two materials stay joined at the cell's second interface.", "lab_check": "This sort missed its lab check, of the sign of a guest's effect on adhesion. With the guest in the lowest form that counted on either face, r²SCAN (in some cases r²SCAN+rVV10) had the right sign in 12 of 13 cases where it lowers a measured adhesion, and in 6 of 11 where it raises one (3 of 11 before we found values on oxides' faces unsound, and stopped counting them). With the guest kept on the wire's face those were 9 of 13 and 9 of 11. Most of the measurements are loose, and a bare face can be far more reactive than a real one.", "doubts": ["Some of these results are doubtful; see the notes after them."], "with_the_guest_on_the_face_of_the_wire": {"form": "1.8 Å beyond the outermost plane of the face of CoSi2, with one Co site left empty 2.7 Å away", "r²SCAN": {"site_without_the_guest": {"neighbours": "7 Si at a mean 2.29 Å"}, "guest_off_that_site_A": 2.68, "guest_to_neighbours_A": {"Si": [2.1]}, "largest_move_of_the_host_A": 0.19, "guest_Bader_charge_e": -0.76, "change_in_work_function_eV": 0.0, "segregation_energy_eV": -3.91}, "change_in_work_of_separation_eV_per_guest": {"r²SCAN": -2.4, "PBEsol": -2.03, "RPBE": -2.34}, "at_this_coverage": {"r²SCAN": {"J_m2": -0.45, "percent_of_the_clean_work": -14.3}}, "agreement": "The methods agree on the sign. In r²SCAN, PBEsol and RPBE it lowers the work of this parting, which may not be the easiest. They span 0.37 eV, or 15% of the largest."}, "with_the_guest_on_the_face_of_the_other_material": "No form there counted, so there's no value, though that parting may be the easier one.", "notes_on_the_results": {"doubts": ["The clean CoSi2 parts more easily within itself, so this isn't where the joint would break, and its own atoms may also gain by staying on the other face.", "So its faces are metastable, and the value of a guest that disturbs them is unsure by up to about 1.6 eV."]}}, "structure": {"about": "The lowest form at the interface, relaxed in r²SCAN, in Å, from the guest outwards. The interface is normal to z.", "cell": [[9.396, 3.255, 0.0], [-7.517, 6.51, 0.0], [-0.775, 0.227, 25.058]], "atoms": "Cl 0.00 0.00 0.00; Si -2.08 1.07 -0.72; Si 0.04 -0.05 -2.48; Si -0.08 -2.43 -0.81; Si 2.19 1.19 -0.72; Si 2.15 -1.35 0.68; N -0.82 -1.10 2.31; Si 0.17 2.38 1.34; N 1.08 1.20 2.38; Si -2.18 -1.53 1.33; N -1.52 1.79 2.27; N 2.06 -1.57 2.34; Co -1.91 2.94 0.43; Co -1.85 1.03 -2.91; Co 1.91 1.03 -2.92; Ta 0.80 -0.50 3.58; Co -3.70 -0.15 0.19; Co 0.01 -2.19 -3.00; Co 1.89 -3.26 -0.33; Co 1.98 3.22 0.14; Co 3.83 -0.05 0.14; Co -1.90 -3.35 0.04; Ta -1.96 0.09 3.61; N -3.46 -0.54 2.18; Si -0.01 4.18 -0.56; Si -1.83 3.17 -2.12; Si 0.03 2.14 -3.74; Si 1.91 3.24 -2.17; Si -3.76 -0.10 -2.19; Si 0.11 -4.30 0.70; Si -1.89 -1.13 -3.79; Ta -0.09 2.21 3.80; Si 1.96 -1.13 -3.78; Si 3.82 -0.07 -2.20; Si -3.74 -2.23 -0.76; Si -1.89 -3.34 -2.24; N 0.24 -3.82 2.35; N 0.26 3.76 2.45; Si 3.85 2.13 1.08; Si 1.91 -3.33 -2.49; Si -4.00 2.11 0.71; N 3.97 0.67 2.17; Si 3.95 -2.26 -0.67; N -2.60 -3.19 2.11; Ta -1.01 -2.71 3.63; Ta 2.70 1.64 3.63; Co 0.01 4.25 -2.88; Ta 1.81 -3.23 3.60; Ta 3.68 -1.03 3.56; N -0.72 -1.05 5.09; Co -3.72 -2.23 -3.00; Co 3.83 -2.23 -2.93; Ta -2.86 2.79 3.58; N 1.18 1.10 5.14; N -4.43 2.21 2.35; N -1.67 1.67 5.13; Ta -3.85 -2.14 3.58; Si -1.85 1.07 -5.26; Si 1.92 1.05 -5.26; Si -3.71 2.11 -3.78; N 2.11 -1.59 5.06; Si -5.58 0.97 -0.71; Si 3.78 2.10 -3.75; Si 0.04 -2.19 -5.31; Si 0.00 -4.41 -3.76; Si 5.66 -1.13 0.92; N 5.06 -2.06 2.26; Ta -4.76 0.57 3.59; N -3.52 -0.50 5.07; N 0.24 -3.78 5.09; Co 0.02 2.15 -6.00; Co -1.84 -1.10 -6.05; N 0.25 3.84 5.16; Co -5.61 1.01 -3.00; Co 1.94 -1.12 -6.04; N 3.99 0.57 5.06; N -2.58 -3.21 5.09; Ta 0.86 -0.53 6.51; N -6.34 -0.06 2.24; Si 0.06 -0.01 -6.78; Si 0.04 4.32 -5.24; Ta -1.96 0.03 6.53; Si -3.72 -2.20 -5.29; Si 3.83 -2.20 -5.27; Si 5.69 -1.14 -3.76; Ta -0.08 2.19 6.58; N -4.46 2.20 5.07; Ta -1.02 -2.69 6.52; Ta 2.75 1.65 6.54; N 4.94 -2.13 5.07; Co 3.79 2.15 -6.01; Co -3.72 2.16 -6.06; Co 0.03 -4.34 -6.05; Ta 1.80 -3.23 6.52; Ta 3.67 -1.06 6.49; Ta 6.55 -1.58 3.64; Ta -2.91 2.75 6.53; Si 1.90 3.23 -6.74; Si -3.72 -0.02 -6.77; Si 3.81 -0.03 -6.78; Si -5.60 1.07 -5.29; Si -1.83 3.25 -6.83; Si -1.84 -3.25 -6.84; Ta -3.84 -2.14 6.49; Si 1.92 -3.27 -6.87; N -0.72 -1.07 7.96; Ta -4.78 0.58 6.53; N -6.33 0.02 5.10; N 1.19 1.10 7.97; N -1.65 1.67 7.99; N 2.11 -1.62 7.94; Co 5.70 -1.11 -6.05; Ta -7.57 1.08 3.64; Si 0.02 2.19 -8.30; Si -1.78 -1.06 -8.33; Si 1.94 -1.11 -8.33; N -3.51 -0.50 7.95; N 0.22 -3.78 7.98; N 0.24 3.81 7.96; N 4.00 0.56 7.93; N -2.58 -3.23 7.91; Co 0.09 0.03 -9.08; Ta 6.50 -1.60 6.52; Si 3.81 2.13 -8.27; Si 0.02 -4.28 -8.33; Si -3.67 2.22 -8.34; N -4.47 2.21 7.98; Ta 0.86 -0.53 9.38; N 4.92 -2.14 7.93; Ta -1.92 0.05 9.46; Ta -0.07 2.16 9.46; Co -3.67 0.00 -9.06; Co 1.89 3.27 -9.01; Co 3.79 0.00 -9.07; Ta -1.05 -2.70 9.45; Co -1.83 -3.20 -9.18; Co -1.81 3.31 -9.16; Ta 2.76 1.60 9.47; Co 1.95 -3.25 -9.26; Si -1.79 1.14 -9.83; Ta -7.58 1.11 6.55; Si 1.95 1.15 -9.85; Ta 3.64 -1.06 9.41; Ta 1.76 -3.24 9.46; Si 5.70 -1.05 -8.34; Si 0.03 -2.09 -9.95; N -6.34 0.01 7.98; Ta -2.90 2.78 9.47; Ta -3.82 -2.12 9.34; Ta -4.77 0.57 9.45; Si -3.73 -2.15 -9.90; N -0.64 -1.08 10.79; Si 3.87 -2.12 -9.96; N 1.20 1.02 10.83; Si -5.61 1.02 -9.49; N -1.65 1.71 10.86; N 2.10 -1.58 10.81; N -3.48 -0.53 10.68; Si 0.14 0.20 -11.31; N 0.16 -3.85 10.72; N -2.67 -3.28 10.62; N 0.12 3.80 10.82; Ta 6.50 -1.64 9.36; N 4.14 0.56 10.78; N -4.48 2.21 10.72; Si -3.64 0.09 -11.30; Si 3.72 0.04 -11.28; Si 2.00 3.35 -11.27; Si 1.02 -0.61 11.89; N 4.91 -2.03 10.73; Si 1.95 -2.86 -11.48; Si -1.84 -3.11 -11.46; Si -1.75 3.43 -11.46; Ta -7.62 1.06 9.46; Co -1.70 1.18 -12.10; Si -0.61 2.59 12.04; N -6.33 -0.01 10.71; Co 2.01 1.21 -12.24; Co -0.03 -1.85 -12.33; Si -2.84 -0.71 12.26; Si 7.59 -2.11 -9.91; Si 5.35 -0.54 11.61; Co -5.49 1.40 -11.58; Si -0.46 -3.94 12.33; Co 3.82 -1.96 -12.38; Co 5.44 1.07 -12.20; Si -4.46 2.47 12.41; Si -6.34 -0.39 12.38; Co 7.79 -2.04 -12.19"}, "run_times": ["relaxations with the learned potential PET-MAD, which propose the guest's sites, 3 runs (96 to 189 atoms): 46 to 1,157 s each on 16 vCPUs (AMD EPYC).", "r²SCAN relaxation, 16 runs (96 to 189 atoms): 48 to 2,051 s each on 8 vCPUs (AMD EPYC, Intel Xeon).", "r²SCAN single point, with a search for lower electronic states, in the DFT code, 4 runs (96 atoms): 340 to 477 s each on 8 vCPUs (AMD EPYC).", "PBEsol stresses of the perfect crystal, for its lattice, in the DFT code (3 atoms): 6 s on 16 vCPUs (AMD EPYC).", "PBEsol single point, with a search for lower electronic states, in the DFT code, 2 runs (96 atoms): 275 to 633 s each on 8 vCPUs (AMD EPYC, Intel Xeon).", "RPBE stresses of the perfect crystal, for its lattice, in the DFT code (3 atoms): 6 s on 16 vCPUs (AMD EPYC).", "RPBE single point, with a search for lower electronic states, in the DFT code, 2 runs (96 atoms): 217 to 225 s each on 8 vCPUs (AMD EPYC).", "r²SCAN single point, with a search for lower electronic states, in the DFT code (189 atoms): 3,521 s on 16 vCPUs (Intel Xeon).", "r²SCAN single point, with a search for lower electronic states, in the DFT code, 9 runs (189 to 324 atoms): 67 to 273 s each on one H100.", "PBEsol single point, with a search for lower electronic states, in the DFT code, 2 runs (189 atoms): 28 to 56 s each on one H100.", "PBEsol single point, with a search for lower electronic states, in the DFT code, 2 runs (189 atoms): 30 to 63 s each on one H200.", "RPBE single point, with a search for lower electronic states, in the DFT code, 2 runs (189 atoms): 57 to 90 s each on one H100.", "RPBE single point, with a search for lower electronic states, in the DFT code, 2 runs (189 atoms): 41 to 115 s each on one H200.", "r²SCAN relaxation (189 atoms): 17 s on one H200.", "r²SCAN relaxation, 3 runs (189 to 324 atoms): 11 to 28 s each on one H100.", "r²SCAN single point, with a search for lower electronic states, in the DFT code (189 atoms): 285 s on one H200."]}